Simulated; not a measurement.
{"formula": "TaP", "space_group": "P-6m2", "property": "plasma frequency and Fermi velocity", "method": {"name": "r²SCAN", "program": "The DFT code and BoltzTraP2 26.3.1", "known_error": "In our tests on 28 metals, its plasma frequencies missed the measured ones by 13% in the median and were mostly too high, most of all in the magnets Fe and FeSn, at 1.7 and 2.6 times the measured."}, "notes": ["BoltzTraP2 interpolated the bands from 2940 irreducible k-points. The sums over the Fermi surface are at 300 K, without spin–orbit coupling. The plasma frequency is Drude's, unscreened. All electrons are taken to have one mean free path λ, which isn't calculated. Correlations that make electrons heavier are left out."], "caution": "The crystal's structure or ground state is in some doubt; see the notes after the results.", "values": {"plasma_frequency_eV": 2.17, "rms_fermi_velocity_1e5_m_per_s": 4.44, "resistivity_times_mean_free_path_1e-16_ohm_m2": 50.8, "lowest_plasma_frequency_eV": 1.94, "highest_plasma_frequency_eV": 2.56, "resistivity_times_mean_free_path_along_best_axis_1e-16_ohm_m2": 37.7, "resistivity_times_mean_free_path_along_worst_axis_1e-16_ohm_m2": 61.4}, "structure": {"cell": {"a": 3.315, "c": 3.316}, "sites": [["Ta", "1a", 0, 0, 0], ["P", "1d", "1/3", "2/3", 0.5]], "relaxed_in": "r²SCAN", "starting_structure": "a calculated one from the Alexandria database"}, "ground_state": {"method": "r²SCAN", "program": "dft", "energy_above_hull_meV_per_atom": 5, "magnetic_order": "none"}, "notes_on_the_results": {"notes": ["The plasma frequency is 1.94 eV in the ab plane and 2.56 along c, with a root mean square of 2.17. On their own k-mesh, these sums have 0.14 states per eV and atom at the Fermi level.", "The resistivity times λ is 61.4 × 10⁻¹⁶ Ω m² in the ab plane and 37.7 along c, with a harmonic mean of 50.8.", "The remaining notes are on the crystal's structure and ground state.", "The crystal lies 5 meV per atom above another structure of this formula, one from the Materials Project in space group I4_1md."]}, "run_times": {"this_property": ["r²SCAN single point with band energies, 7 runs (2 atoms, 12×12×12 k-mesh): from 5 s (bands at 192 k-points) to 17 s (bands at 2,940 k-points) on 4 vCPUs (AMD EPYC), summing to 61 s.", "BoltzTraP2, band interpolation and Boltzmann transport, 4 runs (2 atoms, 2 bands): from 8 s (192 irreducible k-points) to 93 s (2,940 irreducible k-points) on 4 vCPUs (AMD EPYC), summing to 2.1 min.", "Together these used 12 vCPU-minutes."]}}